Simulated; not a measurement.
{"formula": "Sr2CaMg3Sn4", "space_group": "P-4m2", "property": "relaxed structure and formation energy", "method": {"name": "r²SCAN", "program": "dft", "known_error": "On alloys and other crystals with few anions or none in our tests, it missed measured formation enthalpies by 0.05 eV per atom and volumes by 1.5% on average. Its competing phases and elements may have used any of our builds. Put on one zero, their energies agreed within 0.13 meV per atom in nine of ten, but about one magnetic run in fifty ended in another state."}, "notes": ["A learned potential took the relaxation's first steps, and DFT finished it. No distortion of lower symmetry was looked for, except any that an order of spins or orbitals brings, so the crystal may be unstable against one.", "The values with spin–orbit coupling rest on a further run, with no atom moved. All the others leave it out.", "The hull is built from a list of measured and predicted phases of these elements, in the same method. Most of those were relaxed by a learned potential and then loosely by DFT, which in a few left the potential's cell as it was.", "The states at the Fermi level are averaged over about 0.1 eV.", "A label such as Mg1 counts that element's sites, in the structure's order.", "The formation energy is relative to fcc Sr (ferromagnetic in r²SCAN, unlike the real metal; the moments lower that metal by about 8 meV per Sr atom), fcc Ca, hcp Mg and grey Sn.", "Our list of phases has no other structure of this formula, so none was compared.", "r²SCAN puts grey tin, the reference for Sn, about 0.1 eV per atom too far below white tin, the metal (against the real difference in Mehl et al., arXiv:2010.07168). So a metal's formation energy can be about 0.1 eV too high for each Sn atom, as our fit to measured intermetallics also finds, with a wide scatter. That changes its energy above the hull only where elemental Sn is a competing phase."], "values": {"formation_energy_eV_per_atom": -0.523, "energy_above_hull_meV_per_atom": 93, "cohesive_energy_eV_per_atom": 2.91, "band_gap_eV": 0.0, "states_at_fermi_level_per_eV_per_atom": 0.29, "unenhanced_sommerfeld_coefficient_mJ_per_K2_per_mol_of_atoms": 0.68, "density_g_per_cm3": 4.27, "volume_Å3_per_atom": 29.65, "magnetic_order": "none", "formation_energy_with_spin_orbit_eV_per_atom": -0.525, "band_gap_with_spin_orbit_eV": 0.0, "states_at_fermi_level_with_spin_orbit_per_eV_per_atom": 0.3, "dimensions_of_bonding": 3, "is_polar": false, "nearest_neighbours_Å": {"Mg–Sn": 2.74, "Ca–Sn": 3.05, "Sr–Mg": 3.69}, "neighbours": {"Sr": "6 Mg (4 at 3.69 and 2 at 4.08 Å), 8 Sn (4 at 3.74 and 4 at 3.83 Å) and 2 Ca at 4.08 Å", "Ca": "4 Sn at 3.05 Å, 4 Mg at 3.45 Å and 4 Sr at 4.08 Å", "Mg1": "4 Sn at 3.05 Å, 4 Ca at 3.45 Å and 4 Sr at 4.08 Å", "Mg2": "5 Sn (1 at 2.74 and 4 at 2.95 Å) and 4 Sr at 3.69 Å", "Sn1 and Sn2": "4 Mg at 2.95 Å, 4 Sn at 3.45 Å and 4 Sr at 3.83 Å [distorted cuboctahedron]", "Sn3": "3 Mg (1 at 2.74 and 2 at 3.05 Å), 2 Ca at 3.05 Å and 4 Sr at 3.74 Å"}, "lowest_mixture_of_other_formulas": [{"formula": "Sr3Mg4Sn4", "space_group": "Immm", "share_of_atoms": 0.55, "formation_energy_eV_per_atom": -0.601, "structure_is_from": "Alexandria"}, {"formula": "CaMgSn", "space_group": "Pnma", "share_of_atoms": 0.3, "formation_energy_eV_per_atom": -0.65, "structure_is_from": "the Materials Project"}, {"formula": "SrSn2", "space_group": "P6_3mc", "share_of_atoms": 0.15, "formation_energy_eV_per_atom": -0.604, "structure_is_by_analogy": true}], "energy_above_that_mixture_meV_per_atom": 93}, "structure": {"cell": {"a": 4.88, "c": 12.452}, "sites": [["Sr", "2g", 0, 0.5, 0.2626], ["Ca", "1a", 0, 0, 0], ["Mg", "1b", 0.5, 0.5, 0], ["Mg", "2g", 0, 0.5, 0.6326], ["Sn", "1c", 0.5, 0.5, 0.5], ["Sn", "1d", 0, 0, 0.5], ["Sn", "2g", 0, 0.5, 0.8526]], "relaxed_in": "r²SCAN", "before_relaxation": {"source": "a calculated one from the Alexandria database", "space_group": "P-4m2", "cell": {"a": 4.889, "c": 12.543}, "sites": [["Sr", "2g", 0, 0.5, 0.2633], ["Ca", "1a", 0, 0, 0], ["Mg", "1b", 0.5, 0.5, 0], ["Mg", "2g", 0, 0.5, 0.6327], ["Sn", "1c", 0.5, 0.5, 0.5], ["Sn", "1d", 0, 0, 0.5], ["Sn", "2g", 0, 0.5, 0.8526]]}}, "notes_on_the_results": {"notes": ["No moments survive from a start with parallel spins.", "It has no gap, as the valence and conduction bands overlap, by at least 0.34 eV.", "With spin–orbit coupling it has no gap, as the valence and conduction bands overlap by at least 0.28 eV. Without it there is none, as they overlap by at least 0.34 eV. The two overlaps come from different k-points, so a change in them needn't all be the coupling's."]}, "run_times": {"relaxation_and_ground_state": ["The learned potential PET-MAD, first guess at the structure, which DFT may not use (10 atoms): 15 s on 4 vCPUs (AMD EPYC).", "r²SCAN single point, 4 runs (10 atoms): from 7 s (100 k-points, light settings) to 17 s (100 k-points, spin-polarised, light settings) on 4 vCPUs, summing to 49 s.", "r²SCAN relaxation (10 atoms, 128 k-points, 5 steps): 10 s on 16 vCPUs (AMD EPYC).", "r²SCAN single point with band energies, 2 runs (10 atoms, 144 k-points): 18 s (bands at 102 k-points) and 21 s (bands at 271 k-points) on 16 vCPUs (AMD EPYC).", "r²SCAN single point with band energies (10 atoms, 144 k-points, bands at 42 k-points): 21 s on 4 vCPUs (AMD EPYC).", "r²SCAN single point with density of states (10 atoms, 72 k-points, 576-point k-mesh for the density of states): 26 s on 4 vCPUs (Intel Xeon).", "r²SCAN+SOC single point with density of states (10 atoms, 72 k-points, 576-point k-mesh for the density of states): 25 s on 16 vCPUs (AMD EPYC).", "r²SCAN+SOC single point with band energies (10 atoms, 72 k-points, bands at 12 k-points): 17 s on 16 vCPUs (AMD EPYC).", "Together these used 32 vCPU-minutes."]}}